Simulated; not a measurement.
{"formula": "NaAcCd2O4", "space_group": "I4/mmm", "property": "refractive index and optical absorption", "method": {"name": "r²SCAN by independent particles, moved to HSE06's gap, without excitons, local fields, phonons or spin–orbit coupling", "program": "dft", "known_error": "In our test on PbTe, whose gap spin–orbit coupling nearly closes, this method falsely made it a solar cell of 28% efficiency."}, "notes": ["The onsets share the error of HSE06's gap. In our tests on 31 oxides and halides of Zn, Cd, Ga, In, Ge, Sn or Sb, HSE06's gap was nearly always narrower than the measured one, by 0.55 eV on average.", "The remaining notes are on the crystal's structure and ground state.", "The gap of an oxide of Zn, Cd, In or tetravalent Sn in r²SCAN is often half the real one.", "With spin–orbit coupling a gap in r²SCAN is usually too narrow, so it needn't be nearer the real one than the gap without."], "caution": "Some of these results are doubtful; see the notes after them.", "structure": {"cell": {"a": 4.901, "c": 9.762}, "sites": [["Na", "2a", 0, 0, 0], ["Cd", "4d", 0, 0.5, 0.25], ["Ac", "2b", 0, 0, 0.5], ["O", "4c", 0, 0.5, 0], ["O", "4e", 0, 0, 0.2429]], "relaxed_in": "r²SCAN", "starting_structure": "a calculated one from the Alexandria database"}, "values": {"refractive_index_at_long_wavelengths": 2.15, "electronic_permittivity": 4.6, "refractive_index_at_589_nm": 2.3, "refractive_index_at_589_nm_by_polarisation": {"across c": 2.26, "along c": 2.38}, "birefringence_at_long_wavelengths": 0.003, "birefringence_at_589_nm": 0.119, "abbe_number": null, "onset_of_direct_absorption_at_1_per_μm_eV": 2.17, "onset_above_band_gap_eV": 1.03, "onset_of_direct_absorption_at_10_per_μm_eV": 3.44, "direct_absorption_at_589_nm_per_μm": 0.35, "efficiency_of_an_ideal_solar_cell_0.5_μm_thick_by_direct_absorption_percent": 13.6}, "ground_state": {"method": "r²SCAN", "program": "dft", "energy_above_hull_meV_per_atom": 61, "magnetic_order": "none"}, "notes_on_the_results": {"notes": ["Spin–orbit coupling takes much of HSE06's gap, so this spectrum, which lacks it, may be far from the real one.", "Every transition is moved up by 0.89 eV, which makes the least direct gap 1.15 eV, as in HSE06. That is also its band gap.", "The transition across r²SCAN's least direct gap, at Γ, is weak: its Kane energy 2|p|²/m is 0.07 eV, as a mean over polarisations (0.10 across c and 0.00 along c). That is summed over the 2 transitions within about 0.03 eV of the lowest. The first transition at that point whose mean Kane energy is 1 eV or more lies 0.98 eV higher.", "Direct absorption that is under 1 per μm, but can still matter in a thick piece, begins at the least direct gap of 1.15 eV.", "Some polarisation reaches 1 per μm at 2.14 eV, and at 2.39 eV all of them do, a spread of 0.25 eV. By axis, it is first reached at 2.39 eV across c and 2.14 eV along c.", "Light of 589 nm lies above the direct gap, so the index there is the real part of a complex one, which we haven't tested and which can change fast with the wavelength. The mean index rises by 0.1115 from 656 to 486 nm, for an Abbe number of 11.7, which doesn't count, since the crystal absorbs at or near those wavelengths.", "Sunlight (AM1.5G) offers 42.7 mA/cm² above the band gap of 1.15 eV, of which a film 500 nm thick on a mirror, with no reflection at its front, absorbs 17.9. With only the radiative loss of a perfect absorber with that gap, a film's efficiency would be 13.6%. That is as uncertain as the absorption near the edge.", "The shift exceeds the gap that it corrects, so the strength of the absorption near the edge is uncertain.", "Spin–orbit coupling, which is left out, narrows the least direct gap by 0.47 eV, and may move the onsets by as much. The absorption at 589 nm could then be much stronger. A solar cell's efficiency could be far from this one."]}, "run_times": {"this_property": ["HSE06 single point with band energies (8 atoms, 147 k-points, bands at 5 k-points): 26 s on 16 vCPUs (Intel Xeon).", "r²SCAN single point with independent-particle optics, 2 runs (8 atoms, 245 k-points): 16 s (1 k-point for the optics, 22 empty bands) and 2.0 min (38 empty bands, k·p interpolation between the k-points) on 4 vCPUs (Intel Xeon).", "Together these used 16 vCPU-minutes."]}}